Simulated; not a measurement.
{"series": "C vacancy at the dislocations of 3C-SiC", "what_changes": "the dislocation", "about": "These values are gathered from the members' own records, and the series may have further members that aren't given here. A pair of members is compared in the methods that have both. The methods disagree on it if two put it in opposite orders, each by more than any stated margin, and it's otherwise too close to tell if one is within that margin. Signs are counted likewise. A percentage is null where the mean size is within the margin. Agreement between methods doesn't show that they're right.", "quantities": [{"quantity": "the binding energy at the best place found, with the Fermi level at mid-gap unless a note says otherwise, in eV (positive for attraction)", "methods_and_checks": ["Plane-wave PAW DFT, on periodic arrays of dislocations 1 to 4 nm apart. r²SCAN relaxed the structures, and the other methods are single points. This kind of calculation missed its small check against measurements. In Si, r²SCAN binds neutral O 44% and neutral B 90% more strongly than measured, and neutral Au 53% more weakly, though measurements average over sites. A weaker check of sites, mostly against images of nitride alloys, passed with 9 of 10: in eight cases in GaN, AlN and diamond (four from one experiment) r²SCAN puts the solute on the observed side of the core, as its size alone would, and in GaN it picks the dislocation that gathers more Al, but not the one that gathers more Mg. Binding energies in other hosts, and the charge levels, are unchecked."], "members": [{"member": "90° Shockley partial (C core; double period)", "note": "Its charge is 0 at the core and +2 in the perfect crystal.", "r²SCAN": 2.57, "HSE06": 2.22, "dielectric-dependent r²SCAN hybrid": 2.47}, {"member": "90° Shockley partial (Si core; double period)", "note": "Its charge is +2 at the core and +2 in the perfect crystal.", "r²SCAN": 1.37, "HSE06": 1.3, "dielectric-dependent r²SCAN hybrid": 1.36}, {"member": "30° Shockley partial (C core)", "note": "Its charge is +1 at the core and +2 in the perfect crystal.", "r²SCAN": 2.72, "HSE06": 2.37, "dielectric-dependent r²SCAN hybrid": 2.72}, {"member": "30° Shockley partial (Si core)", "note": "Its charge is +1 at the core and +2 in the perfect crystal.", "r²SCAN": 1.23, "HSE06": 1.03, "dielectric-dependent r²SCAN hybrid": 1.17}, {"member": "Lomer edge dislocation (C core)", "note": "Its charge is +2 at the core and +2 in the perfect crystal. Its record lists doubts.", "r²SCAN": 1.4, "HSE06": 1.46, "dielectric-dependent r²SCAN hybrid": 1.41}, {"member": "Lomer edge dislocation (Si core)", "note": "Its charge is +2 at the core and +2 in the perfect crystal. Its record lists doubts.", "r²SCAN": 1.51, "HSE06": 1.54, "dielectric-dependent r²SCAN hybrid": 1.66}, {"member": "perfect screw dislocation (glide set)", "note": "Its charge is +2 at the core and +2 in the perfect crystal. Its record lists doubts.", "r²SCAN": 2.34, "HSE06": 2.17, "dielectric-dependent r²SCAN hybrid": 2.38}], "agreement": {"margin": 0.03, "all methods": {"on_each_member's_sign": {"agree": 7, "disagree": 0}, "on_each_pair's_order": {"agree": 20, "disagree": 0, "too_close_to_tell": 1}}, "HSE06 against r²SCAN": {"on_each_member's_sign": {"agree": 7, "disagree": 0}, "on_each_pair's_order": {"agree": 20, "disagree": 0, "too_close_to_tell": 1}, "mean_difference": -0.15, "mean_absolute_difference_as_percent_of_the_mean_size": 9.4, "mean_absolute_difference_in_changes_between_members_as_percent_of_their_mean_size": 27.1}, "dielectric-dependent r²SCAN hybrid against r²SCAN": {"on_each_member's_sign": {"agree": 7, "disagree": 0}, "on_each_pair's_order": {"agree": 20, "disagree": 0, "too_close_to_tell": 1}, "mean_difference": 0.00429, "mean_absolute_difference_as_percent_of_the_mean_size": 2.8, "mean_absolute_difference_in_changes_between_members_as_percent_of_their_mean_size": 12.4}}}]}